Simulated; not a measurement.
{"material": "amorphous In₆₆Sn₃₄ oxide", "family": "amorphous oxide semiconductors", "design": {"base": "In", "second": "Sn", "second_percent": 34, "third": null, "third_percent": 0, "fourth": null, "fourth_percent": 0}, "nominal_atomic_percent": {"In": 24.72, "O": 62.55, "Sn": 12.73}, "method": "One cell of this glass, which learned potentials quenched from the melt and DFT then relaxed. One cell's values scatter about the glass's. Springs kept the hot anions from pairing. So fast a quench leaves more disorder than a real glass has, and the composition may really crystallise or unmix. VASP then calculated the cells in r²SCAN+rVV10 at one k-point, without spin. A cell counts as relaxed if no force is over 0.15 eV/Å. A learned potential proposes how the ions follow a strain or a field, and directions in which it slides are pinned. That can leave one cell's modulus a fifth too high. The moduli are Voigt's averages, an upper bound. Neighbours are counted within 1.32 times the cation's usual distance to its three nearest anions, and their means are over the cations. The mean bond length averages each kind of bond's median. The formation energy is from the elements' crystals and molecules, whose runs had their own cutoff and k-meshes, with no correction. The electrons' responses are plain r²SCAN's. ε∞ is from our DFT code, by perturbation theory on a 3×3×3 mesh, with the cells as VASP had relaxed them. The ions' part of κ is VASP's, with Born charges from a finite field at one k-point. The spectrum is VASP's, of independent electrons on a 3×3×3 mesh, with the empty bands raised by HSE06's shift. Tauc's line is fitted where α is 30,000 to 200,000 per cm, and no gap is given where it ends well below the cells' lowest transitions. The index is at 633 nm, from our DFT code's ε∞, with that spectrum's dispersion.", "check_against_measurements": {"summary": "Against measurements on dense films and bulk glasses of oxides and oxynitrides, this method's mean error, and its root-mean-square error in a change, were: density 1% low and 5% (45 cases); Young's modulus 18% low and 21% (29 cases); index 1% high and 3% (34 cases); dielectric constant κ 3% low and 37% (76 cases); Tauc gap 13% low and 23% (31 cases, and 1 with no value). Over amorphous materials of all sorts, they were 1% high and 2% for 50 bond lengths, and 1% high and 13% for 53 coordination numbers. No formation energy or thermal conductivity was compared. Those cases had ε∞ from VASP's finite field at one k-point, so the index and κ with our DFT code's ε∞ haven't been compared with measurements.", "properties": {"density": {"bar": "met", "least_change_taken_as_resolved": "12%"}, "Young's modulus": {"bar": "missed, with an error in a change of 21% (23% among films), against a bar of 11% and 64% for predicting no change", "least_change_taken_as_resolved": "26%"}, "refractive index": {"bar": "missed, with an error in a change of 4.1% among films, against a bar of 3.5% and 19% for predicting no change", "least_change_taken_as_resolved": "7%"}, "dielectric constant κ": {"bar": "missed, with an error in a change of 37% (45% among films), against a bar of 15% and 90% for predicting no change", "least_change_taken_as_resolved": "57%"}, "mean bond length": {"bar": "missed, with an error in a change of 2.7% among films, against a bar of 2% and 22% for predicting no change", "least_change_taken_as_resolved": "4%"}, "mean coordination number": {"bar": "missed, with an error in a change of 13% (15% among films), against a bar of 10% and 69% for predicting no change", "least_change_taken_as_resolved": "17%"}}}, "atoms_in_the_cell": {"In": 24, "O": 60, "Sn": 12}, "density_g_per_cm3": 6.799, "youngs_modulus_gpa": 113.708, "mean_coordination": 5.75, "mean_bond_length_angstrom": 2.122, "formation_energy_ev_per_atom": -1.779, "static_dielectric_constant": 15.29, "refractive_index": 2.181, "bulk_modulus_gpa": 107.193, "shear_modulus_gpa": 42.967, "electronic_dielectric_constant": 4.46, "hse06_gap_between_levels_at_gamma_ev": 2.207, "failures": [], "structure_from_the_learned_potential": {"cubic_cell_side_angstrom": 10.801, "positions_angstrom": {"In": [[0.147, 10.622, 5.039], [4.543, 3.814, 2.811], [9.263, 5.768, 1.857], [9.448, 5.148, 9.379], [6.325, 4.142, 9.168], [10.47, 2.039, 10.045], [2.126, 7.852, 6.717], [0.902, 7.462, 10.721], [1.795, 4.566, 8.779], [9.501, 2.648, 4.28], [7.095, 10.606, 5.041], [4.728, 9.551, 7.4], [1.707, 1.773, 6.973], [4.903, 7.909, 4.523], [9.229, 8.249, 4.458], [2.748, 1.609, 1.329], [0.63, 10.164, 1.906], [5.968, 0.535, 10.425], [1.79, 6.813, 3.691], [9.897, 9.499, 7.808], [4.053, 6.971, 9.502], [1.897, 3.15, 4.171], [4.203, 4.973, 6.278], [2.122, 10.259, 9.547]], "O": [[0.399, 4.191, 10.542], [3.0, 6.006, 7.859], [5.346, 5.578, 10.355], [9.097, 9.877, 5.854], [3.402, 7.772, 2.9], [5.985, 6.542, 3.333], [5.026, 9.878, 3.323], [6.337, 2.543, 10.55], [2.72, 4.919, 3.088], [8.529, 4.252, 5.808], [1.405, 2.544, 8.808], [5.53, 7.826, 8.306], [2.057, 8.98, 0.672], [9.271, 3.206, 8.746], [5.856, 0.205, 8.395], [3.074, 8.684, 8.558], [3.357, 6.67, 5.336], [7.603, 5.68, 8.551], [6.855, 2.639, 7.697], [8.944, 7.178, 6.383], [6.155, 6.114, 6.024], [0.626, 6.941, 5.409], [9.046, 1.648, 0.766], [7.71, 7.216, 1.234], [9.659, 9.48, 1.11], [3.713, 2.006, 3.295], [10.507, 1.812, 6.124], [5.446, 4.008, 4.696], [8.377, 3.893, 3.035], [8.838, 6.297, 3.874], [9.76, 6.873, 10.589], [2.711, 3.438, 6.06], [3.302, 0.664, 7.885], [0.078, 5.463, 7.83], [0.137, 4.214, 4.59], [0.313, 8.929, 3.639], [4.033, 0.084, 0.327], [7.234, 9.993, 0.459], [8.213, 8.571, 8.695], [7.884, 9.546, 3.426], [5.18, 0.788, 5.692], [8.438, 4.548, 0.376], [2.535, 10.627, 2.647], [6.921, 1.396, 2.372], [9.502, 0.63, 8.518], [4.883, 7.989, 0.536], [0.929, 9.644, 6.764], [7.976, 1.624, 5.401], [6.332, 8.85, 5.968], [0.575, 6.19, 1.94], [0.367, 9.008, 9.404], [4.526, 3.674, 8.038], [3.434, 3.502, 0.839], [1.928, 1.006, 4.999], [1.122, 2.831, 2.229], [1.149, 0.727, 0.171], [3.539, 9.329, 5.625], [2.341, 5.981, 10.513], [6.18, 4.455, 1.851], [10.039, 0.737, 3.246]], "Sn": [[5.912, 6.404, 1.297], [7.573, 3.0, 1.312], [10.119, 5.504, 5.954], [3.841, 9.276, 1.686], [7.138, 5.106, 4.483], [1.723, 4.55, 1.247], [8.389, 0.076, 1.994], [3.7, 0.225, 4.376], [8.442, 8.468, 10.658], [7.174, 7.268, 7.362], [8.73, 2.027, 7.252], [5.04, 1.819, 7.428]]}}, "structure_relaxed_by_dft": {"cubic_cell_side_angstrom": 10.788, "positions_angstrom": {"In": [[0.15, 10.604, 5.026], [4.538, 3.812, 2.809], [9.245, 5.757, 1.86], [9.442, 5.145, 9.367], [6.313, 4.145, 9.169], [10.448, 2.035, 10.031], [2.121, 7.851, 6.719], [0.901, 7.446, 10.703], [1.829, 4.535, 8.77], [9.5, 2.632, 4.263], [7.081, 10.596, 5.015], [4.728, 9.55, 7.385], [1.697, 1.746, 6.967], [4.896, 7.9, 4.518], [9.217, 8.228, 4.455], [2.737, 1.607, 1.323], [0.627, 10.142, 1.899], [5.954, 0.53, 10.393], [1.784, 6.818, 3.687], [9.886, 9.5, 7.797], [4.051, 6.975, 9.494], [1.891, 3.15, 4.176], [4.195, 4.975, 6.279], [2.121, 10.252, 9.538]], "O": [[0.401, 4.181, 10.525], [2.998, 6.006, 7.855], [5.338, 5.58, 10.351], [9.088, 9.863, 5.837], [3.413, 7.747, 2.881], [5.977, 6.521, 3.344], [5.031, 9.873, 3.313], [6.335, 2.534, 10.538], [2.72, 4.918, 3.087], [8.527, 4.232, 5.824], [1.406, 2.516, 8.807], [5.532, 7.835, 8.309], [2.059, 8.963, 0.666], [9.26, 3.21, 8.727], [5.87, 0.219, 8.363], [3.075, 8.681, 8.546], [3.348, 6.668, 5.331], [7.591, 5.685, 8.552], [6.832, 2.665, 7.67], [8.936, 7.158, 6.379], [6.148, 6.098, 6.035], [0.625, 6.942, 5.415], [9.028, 1.637, 0.762], [7.689, 7.197, 1.228], [9.648, 9.452, 1.097], [3.709, 2.007, 3.288], [10.495, 1.818, 6.111], [5.435, 3.988, 4.704], [8.359, 3.879, 3.041], [8.817, 6.28, 3.872], [9.744, 6.865, 10.572], [2.706, 3.43, 6.071], [3.31, 0.668, 7.876], [0.106, 5.439, 7.825], [0.138, 4.22, 4.583], [0.325, 8.898, 3.629], [4.018, 0.086, 0.306], [7.218, 9.978, 0.451], [8.205, 8.565, 8.68], [7.877, 9.522, 3.411], [5.169, 0.804, 5.676], [8.435, 4.533, 0.378], [2.534, 10.609, 2.643], [6.913, 1.386, 2.386], [9.465, 0.64, 8.5], [4.888, 7.992, 0.533], [0.942, 9.661, 6.762], [7.96, 1.623, 5.378], [6.333, 8.839, 5.953], [0.566, 6.19, 1.941], [0.379, 8.99, 9.376], [4.488, 3.673, 8.058], [3.422, 3.498, 0.825], [1.923, 1.01, 4.984], [1.103, 2.831, 2.231], [1.134, 0.721, 0.18], [3.531, 9.327, 5.612], [2.352, 5.97, 10.513], [6.174, 4.445, 1.846], [10.033, 0.725, 3.23]], "Sn": [[5.89, 6.399, 1.31], [7.564, 2.989, 1.317], [10.119, 5.492, 5.96], [3.839, 9.267, 1.678], [7.13, 5.085, 4.499], [1.714, 4.548, 1.249], [8.376, 0.065, 1.981], [3.695, 0.229, 4.362], [8.42, 8.447, 10.64], [7.168, 7.269, 7.357], [8.708, 2.048, 7.23], [5.026, 1.833, 7.41]]}}, "run_times": ["melt and quench on the learned potential PET-MAD-S 1.6, 6 runs (96 to 104 atoms): 5,874 to 13,411 s each on 4 vCPUs (Intel Xeon).", "r²SCAN response to a field in our DFT code, 4 runs (96 to 104 atoms): 30 to 37 s each on one H100."]}